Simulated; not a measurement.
{"formula": "Sr2N2S", "space_group": "C2/c", "property": "band gap and magnetic moments under pressure", "method": {"name": "r²SCAN, from cells of slightly less and more volume with the shape and atoms relaxed, at 0 K", "program": "dft", "known_error": "In our tests of r²SCAN on nine mostly stiff crystals without moments, the gap's dE/d ln V was on average 1.0 eV from the measured one and its dE/dP 7 meV per GPa, though a soft crystal's error per GPa can be many times that, and those tests say nothing of a magnet's slopes."}, "notes": ["The remaining notes are on the crystal's structure and ground state.", "r²SCAN can choose the wrong magnetic order, or give one to a crystal that really has none."], "caution": "Some of these results are doubtful; see the notes after them.", "structure": {"cell": {"a": 14.06, "b": 4.204, "c": 7.16, "beta": 103.03}, "sites": [["Sr", "8f", 0.1293, 0.2182, 0.1393], ["N", "8f", 0.2268, 0.3558, 0.5317], ["S", "4e", 0, 0.7298, 0.25]], "relaxed_in": "r²SCAN", "starting_structure": "a calculated one from the Alexandria database"}, "values": {"gap_slope_with_pressure_meV_per_GPa": -4.0, "gap_slope_with_log_volume_eV": 0.22, "least_direct_gap_slope_with_log_volume_eV": 0.26, "log_moment_slope_with_log_volume": 0.33, "hydrostatic_bulk_modulus_GPa": 54.6}, "ground_state": {"method": "r²SCAN", "program": "dft", "energy_above_hull_meV_per_atom": 40, "band_gap_eV": 0.78, "magnetic_order": "antiferromagnetic"}, "notes_on_the_results": {"notes": ["With 2% less and more volume (steps of 0.02 in ln V), and the shape and atoms relaxed, in the same magnetic order, the pressure changes by +1.14 and −1.05 GPa, which is a bulk modulus of 54.6 GPa. Each 1% of volume changes a by 0.28%, b by 0.38% and c by 0.34%, and the angles too.", "The r²SCAN gap changes by −5 meV when squeezed and by +4 meV when stretched, so dE/d ln V is 0.22 eV and dE/dP is −4.0 meV per GPa.", "The least direct gap changes by −6 meV when squeezed and by +5 meV when stretched, so its dE/d ln V is 0.26 eV and its dE/dP is −4.8 meV per GPa.", "The integral of the spin density's size, which is 0.34 μB per atom, changes by −0.68% when squeezed and by +0.64% when stretched, so d ln m/d ln V is 0.33.", "A slope of under 1 eV in the volume is within the method's error, so even its sign is unsure.", "The remaining notes are on the crystal's structure and ground state.", "In its magnetic order, a distortion shifts atoms by up to 0.02 Å, which is averaged out in the structure that is given.", "Where a spin is spread over several atoms, as here, the gap in r²SCAN was typically about half of HSE06's in our tests."]}, "run_times": {"this_property": ["r²SCAN relaxation in a fixed cell, 9 runs (20 atoms, 100 k-points, spin-polarised): from 59 s (1 step) to 2.5 min (4 steps) on 16 vCPUs (Intel Xeon), summing to 15 min.", "r²SCAN single point with band energies, 3 runs (20 atoms, 100 k-points, bands at 56 k-points, spin-polarised): 48 s to 1.7 min each on 16 vCPUs (Intel Xeon), summing to 4.0 min.", "Together these used 5.1 vCPU-hours."]}}